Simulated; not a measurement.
{"formula": "BaAl2O(BO3)2", "space_group": "R32", "property": "point defect", "of": {"defect": "Gd on Ba's site"}, "method": {"name": "HSE06 supercell at one k-point, with the atoms held where r²SCAN left them after a search in PBEsol, and corrected for its size, with the 4f electrons of Gd held in the core, as many as Gd³⁺ has", "program": "VASP 6.6.1, with our DFT code for the band gap and the permittivities, and pydefect 0.10.1 for the correction", "known_error": "This sort of defect wasn't checked systematically, but donors' levels deeper than 0.1 eV were 0.3 eV from measured ones on average, and anion vacancies' 0.5 eV; any level at which the 4f shell of Gd gains or loses an electron is missing, and so is any charge that needs one."}, "notes": ["Charges from +1 to −3 were calculated, in a supercell of 48 atoms whose images lie 10.0 Å apart. There, at one mean-value k-point, away from Γ, VASP relaxed 20 defect structures with PBEsol, and then, with r²SCAN, the best at each charge that the defect held. A relaxation stops, often at its first step in the second functional, once it is predicted to gain under 4 meV more in the first or 8 meV in the second, and that gain is counted. One that runs out of steps may have up to 50 meV left. The size correction (after Kumagai and Oba) uses a static permittivity of 4.9 to 6.2 by axis.", "The 4f electrons of Gd are held in the core, so any band edge, level or trapping that they would bring is left out.", "Only the nearest neighbours are listed, so longer bonds may be left out.", "The remaining notes are on the crystal's structure and ground state.", "The gap in r²SCAN is typically 20 to 30% too narrow, by our tests."], "caution": "Some of these results are doubtful; see the notes after them.", "structure": {"cell": {"a": 5.022, "c": 24.519}, "sites": [["Ba", "3a", 0, 0, 0], ["Al", "6c", 0, 0, 0.4315], ["B", "6c", 0, 0, 0.2632], ["O", "3b", 0, 0, 0.5], ["O", "18f", 0.0269, 0.5748, 0.9328]], "relaxed_in": "r²SCAN", "starting_structure": "a calculated one from the Materials Project"}, "values": {"host_band_gap_eV": 6.39, "stable_charges": [1, 0, -1], "transition_levels": [{"charges": "+1/0", "above_valence_band_eV": 5.42, "below_conduction_band_eV": 0.96}, {"charges": "0/-1", "above_valence_band_eV": 5.82, "below_conduction_band_eV": 0.56}]}, "ground_state": {"method": "r²SCAN", "program": "our DFT code", "energy_above_hull_meV_per_atom": 18, "magnetic_order": "none"}, "notes_on_the_results": {"notes": ["VASP then ran HSE06 on four of the defect's structures and on the perfect cell, with the atoms held. Those are the states that were stable in r²SCAN or might become so, and the hybrid hasn't tested any other charge. The valence-band top is the perfect cell's highest level, moved by r²SCAN's step from its k-point to the true top, and the gap of 6.4 eV is HSE06's by our DFT code.", "As the Fermi level rises through the gap, the defect's charge goes from +1 to 0, then −1. (+1/0) lies 5.42 eV above the valence-band top and 0.96 eV below the conduction-band bottom. (0/−1) lies 5.82 eV above the valence-band top and 0.56 eV below the conduction-band bottom.", "Counting from the valence-band top, the study from r²SCAN's energies, in the same gap, has (+1/0) at 5.55 eV; (0/−1) at 5.87 eV.", "At a charge of +1, it has 12 O at 2.53 to 3.32 Å, where Ba had 12 O at 2.75 to 3.27 Å. At a charge of 0, with one unpaired electron and 72% of the atoms' spin on one Gd, it has 6 O at 2.37 to 2.52 Å and 2 B at 2.64 to 2.89 Å, where Ba had 12 O at 2.75 to 3.27 Å (of which 6 O are now 3.45 to 3.92 Å away), and lies 0.8 Å off the site. At a charge of −1, it has 6 O at 2.28 to 2.53 Å and 1 B at 2.37 Å, where Ba had 12 O at 2.75 to 3.27 Å (of which 6 O are now 3.68 to 4.09 Å away), and lies 1.0 Å off the site.", "HSE06 often makes so wide a gap too narrow, by a few tenths of an eV or, in the widest, by over 2 eV, so levels may lie further from one edge or both than is given, and one just inside the true gap may be missed."]}, "run_times": {"this_property": ["Our DFT code, r²SCAN single point (12 atoms, 64 k-points): 7 s on 4 vCPUs (AMD EPYC).", "Our DFT code, HSE06 single point with band energies (12 atoms, 32 k-points, bands at 1 k-point): 22 s on 16 vCPUs (AMD EPYC).", "Our DFT code, r²SCAN single point with band energies (12 atoms, 108 k-points, bands at 4 k-points): 10 s on 4 vCPUs (AMD EPYC).", "Our DFT code, r²SCAN DFPT Γ-point phonons, permittivity and Born charges with their ground state (12 atoms, 64 k-points, further k-points of its own for the field's response): 19 s on 16 vCPUs (AMD EPYC).", "pydefect, finite-size charge corrections, 24 runs: 2 to 4 s each on 4 vCPUs, summing to 62 s.", "Its runs, timed or not, include those on the perfect crystal, and the semilocal search for the defect's structures."]}}